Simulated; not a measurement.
{"material": "YIr on GaAs(001)", "family": "metallic compounds on III–V and II–VI semiconductors", "design": {"semiconductor": "GaAs", "face": "(001)", "contact": "YIr"}, "name": "YIr on GaAs(001)", "semiconductor": "GaAs", "semiconductor_face": "(001)", "contact": "YIr", "contact_structure": "relaxed from COD 1523282", "contact_space_group": "Pm-3m", "spin": "none, so any magnetic order is left out", "terminating_element": null, "segregated_element": null, "method": "Periodic cells of alternating semiconductor and contact, each with two interfaces and its own orientation of the contact, which takes the strain. The learned potential PET-MAD chose each cell's endings and arrangement. Our DFT code then relaxed all but the semiconductor's middle in r²SCAN (PAW, 480 eV). A barrier joins r²SCAN's Fermi level to the bulk's HSE06 band edges through the electrostatic potential in that middle, with spin–orbit coupling in the valence edge. It and the interface energy are means of the cell's two interfaces. The interface energy is against the bulk semiconductor and the strained contact, whose strain energy is the learned potential's, at the chemical potentials given, which are in the middle of any range that is left free, and against the pure element for any added atoms. That with no reservoir has each cell at the potentials that favour it least, of those that the two crystals allow. A relaxation has settled once its forces are under 0.12 eV/Å and the next step promises under 0.03 eV, or once they are under 0.35 eV/Å and two steps have gained under 0.03 eV.", "check_against_measurements": {"summary": "This method failed its comparison with measurements on such contacts. Against 47 published barriers of cleanly laid contacts on III–V crystals, nearly all pure metals and two on an antimony-covered face, it was 0.30 eV off (root mean square), and 0.19 eV too low on average. The difference between two contacts on one crystal was 0.22 eV off, which is worse than the 0.17 eV of predicting none, though the difference between two semiconductors under one metal did beat that. These compounds, the ordered alloys and interface energies are unchecked. So these values are this method's, and aren't known to be a real contact's.", "properties": {}}, "notes": ["arsenic's chemical potential is against its layers as r²SCAN relaxed them, which lie much further apart than in grey arsenic", "every interface is clean and at 0 K; the search lets the outer 3 to 4 Å of each crystal mix, which for a reactive metal can take up most or all of the contact, as that may be only 11 Å thick", "the search is short and can miss the lowest arrangement, and the barriers have no image lowering or band bending", "the k-mesh is shifted to leave out the zone's centre, so states at a band's very edge aren't sampled; a negative barrier means that the Fermi level lies in the band, and its size is rough", "VASP supplied the band edges' small steps from the k-mesh to the true extrema, and the spin–orbit shift"], "caution": "Some of these results are doubtful; see the notes after them.", "electron_barrier_eV": 0.38, "hole_barrier_eV": 0.85, "hse06_band_gap_eV": 1.23, "interface_energy_J_per_m2": -0.27, "interface_energy_with_no_reservoir_J_per_m2": 0.57, "values_are": "means over the cells", "cells_without_a_result": 0, "barrier_standard_error_eV": 0.07, "barrier_standard_error_is": "from the difference between a cell's two interfaces", "chemical_potentials_against_the_elements_eV": {"Ga": -0.45, "As": -0.45, "Y": -0.88, "Ir": -0.88}, "cells": [{"contact_face": "(110)", "contact_strains_percent": [1.7, -4.2], "area_angstrom2": 96.5, "formula": "As54Ga48Ir27Y37", "electron_barrier_eV": 0.49, "hole_barrier_eV": 0.74, "interface_energy_J_per_m2": -0.38, "rough_electron_barriers_at_the_semiconductors_upper_and_lower_faces_from_the_field_in_its_middle_eV": [0.54, 0.43], "k_mesh": [4, 2, 1], "largest_force_eV_per_angstrom": 0.079, "relaxation_settled": true, "thickest_mixed_layer_angstrom": 3.6, "contact_atoms": 64, "contact_atoms_over_3.6_angstrom_from_the_semiconductors": 28, "structure_from_the_learned_potential": {"lattice_angstrom": [[8.019, 0.0, 0.0], [0.0, 12.029, 0.0], [0.194, 2.885, 38.036]], "species": ["Ir", "Ir", "Y", "Y", "Y", "Y", "Ir", "Ir", "Ir", "Y", "Y", "Ir", "As", "Ir", "As", "As", "Y", "Y", "Y", "Y", "Y", "As", "Y", "As", "As", "Ga", "Ga", "Ga", "Ga", "Ga", "Y", "Ga", "As", "As", "As", "As", "As", "As", "Ga", "Ga", "Ga", "Ga", "Ga", "Ga", "As", "As", "As", "As", "As", "As", "Ga", "Ga", "Ga", "Ga", "Ga", "Ga", "As", "As", "As", "As", "As", "As", "Ga", "Ga", "Ga", "Ga", "Ga", "Ga", "As", "As", "As", "As", "As", "As", "Ga", "Ga", "Ga", "Ga", "Ga", "Ga", "As", "As", "As", "As", "As", "As", "Ga", "Ga", "Ga", "Ga", "Ga", "Ga", "As", "As", "As", "As", "As", "As", "Ga", "Ga", "Ga", "Ga", "Ga", "Ga", "As", "As", "As", "As", "As", "As", "Ga", "Ga", "Ga", "Ga", "Ga", "Ga", "Y", "Y", "As", "Ir", "As", "Y", "Ir", "Y", "Y", "As", "Y", "As", "As", "As", "Y", "Y", "Ir", "Y", "Ir", "Y", "Ir", "Y", "Ir", "Y", "Ir", "Ir", "Ir", "Ir", "Ir", "Ir", "Ir", "Ir", "Y", "Y", "Y", "Y", "Y", "Y", "Ir", "Ir", "Ir", "Ir", "Ir", "Ir", "Y", "Y", "Y", "Y", "Y", "Y"], "cartesian_positions_angstrom": [[0.794, 0.861, -15.585], [0.751, 7.129, -15.436], [6.03, 6.048, -15.427], [6.069, 12.133, -15.335], [0.644, 3.991, -15.415], [3.376, 8.032, -15.286], [6.04, 3.038, -15.467], [5.956, 9.108, -15.364], [3.334, 4.906, -15.303], [3.398, 2.074, -15.353], [0.599, 9.97, -15.203], [3.221, 11.154, -15.412], [4.528, 10.295, -13.494], [8.031, 1.818, -13.426], [0.093, 6.013, -13.281], [4.085, 6.045, -13.038], [2.137, 0.031, -12.766], [6.054, 3.833, -12.717], [6.232, 8.071, -12.554], [2.015, 7.782, -12.044], [2.022, 4.035, -12.332], [0.316, 10.02, -11.888], [6.285, 11.982, -11.66], [4.017, 2.022, -11.451], [-0.005, 2.306, -11.055], [4.384, 9.586, -10.944], [7.026, 5.928, -10.303], [2.115, 10.096, -10.008], [1.371, 5.855, -9.915], [2.099, 2.008, -9.738], [4.245, 6.093, -9.885], [5.96, 2.103, -9.55], [6.039, 8.088, -8.793], [5.989, 11.851, -8.684], [2.005, 8.002, -8.616], [2.113, 4.035, -8.375], [5.999, 4.2, -8.433], [1.97, 11.98, -8.472], [4.061, 11.979, -7.163], [7.93, 8.006, -7.189], [7.908, 12.011, -7.131], [4.118, 8.054, -7.182], [0.018, 4.039, -7.019], [4.08, 4.025, -6.898], [4.019, 1.938, -5.671], [4.013, 6.092, -5.653], [4.019, 10.012, -5.704], [8.008, 1.984, -5.69], [8.021, 6.055, -5.678], [8.008, 10.006, -5.713], [6.015, 10.024, -4.253], [6.015, 2.005, -4.253], [6.015, 6.015, -4.253], [2.005, 10.024, -4.253], [2.005, 2.005, -4.253], [2.005, 6.015, -4.253], [6.015, 0.0, -2.835], [6.015, 4.01, -2.835], [6.015, 8.019, -2.835], [2.005, 12.029, -2.835], [2.005, 4.01, -2.835], [2.005, 8.019, -2.835], [0.0, 8.019, -1.418], [0.0, 0.0, -1.418], [0.0, 4.01, -1.418], [4.01, 8.019, -1.418], [4.01, 0.0, -1.418], [4.01, 4.01, -1.418], [0.0, 10.024, 0.0], [0.0, 2.005, 0.0], [0.0, 6.015, 0.0], [4.01, 10.024, 0.0], [4.01, 2.005, 0.0], [4.01, 6.015, 0.0], [2.005, 6.015, 1.418], [2.005, 10.024, 1.418], [2.005, 2.005, 1.418], [6.015, 6.015, 1.418], [6.015, 10.024, 1.418], [6.015, 2.005, 1.418], [2.005, 8.019, 2.835], [2.005, 12.029, 2.835], [2.005, 4.01, 2.835], [6.015, 8.019, 2.835], [6.015, 12.029, 2.835], [6.015, 4.01, 2.835], [4.01, 4.01, 4.253], [4.01, 8.019, 4.253], [4.01, 0.0, 4.253], [8.019, 4.01, 4.253], [8.019, 8.019, 4.253], [8.019, 0.0, 4.253], [3.997, 6.02, 5.656], [3.988, 10.03, 5.738], [3.978, 1.994, 5.664], [8.056, 6.005, 5.644], [8.075, 10.033, 5.705], [7.977, 2.009, 5.682], [6.034, 5.925, 6.991], [6.053, 10.034, 7.061], [1.974, 2.054, 7.065], [5.957, 1.997, 7.097], [2.013, 6.082, 7.099], [2.001, 10.068, 7.251], [6.32, 7.93, 8.43], [2.029, 4.05, 8.508], [5.863, 4.005, 8.498], [5.961, 12.021, 8.581], [2.146, 7.994, 8.637], [1.812, 0.174, 8.622], [4.308, 7.278, 9.673], [7.874, 4.31, 9.788], [3.838, 11.898, 9.96], [4.072, 4.701, 10.111], [0.248, 7.428, 10.175], [7.817, 0.433, 10.295], [5.693, 9.836, 10.536], [2.008, 2.486, 10.951], [0.296, 10.09, 11.522], [0.03, 5.545, 11.837], [4.434, 1.386, 12.005], [3.128, 6.85, 12.141], [3.977, 3.824, 12.505], [6.829, 2.8, 12.513], [2.752, 11.182, 12.626], [5.754, 5.442, 12.951], [7.239, 7.945, 13.012], [4.539, 9.106, 13.162], [1.763, 4.686, 13.191], [0.85, 1.01, 13.496], [7.568, 10.917, 15.094], [4.902, 0.967, 15.081], [5.044, 4.006, 15.218], [7.683, 5.033, 15.228], [7.538, 2.022, 15.291], [2.332, 2.917, 15.223], [2.343, 6.022, 15.338], [2.276, 8.939, 15.32], [2.222, 11.952, 15.354], [4.954, 7.017, 15.342], [4.94, 10.151, 15.438], [7.644, 8.004, 15.622], [3.59, 1.898, 17.641], [3.563, 7.955, 17.733], [0.91, 3.912, 17.656], [6.215, 11.991, 17.637], [0.9, 9.981, 17.713], [6.271, 5.932, 17.714], [0.863, 0.908, 17.734], [0.942, 6.928, 17.826], [6.23, 2.942, 17.729], [3.557, 10.98, 17.814], [6.233, 9.013, 17.82], [3.605, 4.922, 17.703], [2.194, 11.94, 20.321], [2.269, 5.871, 20.245], [7.576, 1.9, 20.251], [4.874, 9.978, 20.28], [7.575, 7.938, 20.228], [4.9, 3.92, 20.24], [7.565, 10.972, 20.196], [7.579, 4.899, 20.144], [4.89, 0.936, 20.194], [2.233, 8.931, 20.257], [4.894, 6.927, 20.19], [2.237, 2.879, 20.074]]}, "structure_relaxed_in_r2scan": {"lattice_angstrom": [[8.019, 0.0, 0.0], [0.0, 12.029, 0.0], [0.193, 2.901, 38.04]], "species": ["Ir", "Ir", "Y", "Y", "Y", "Y", "Ir", "Ir", "Ir", "Y", "Y", "Ir", "As", "Ir", "As", "As", "Y", "Y", "Y", "Y", "Y", "As", "Y", "As", "As", "Ga", "Ga", "Ga", "Ga", "Ga", "Y", "Ga", "As", "As", "As", "As", "As", "As", "Ga", "Ga", "Ga", "Ga", "Ga", "Ga", "As", "As", "As", "As", "As", "As", "Ga", "Ga", "Ga", "Ga", "Ga", "Ga", "As", "As", "As", "As", "As", "As", "Ga", "Ga", "Ga", "Ga", "Ga", "Ga", "As", "As", "As", "As", "As", "As", "Ga", "Ga", "Ga", "Ga", "Ga", "Ga", "As", "As", "As", "As", "As", "As", "Ga", "Ga", "Ga", "Ga", "Ga", "Ga", "As", "As", "As", "As", "As", "As", "Ga", "Ga", "Ga", "Ga", "Ga", "Ga", "As", "As", "As", "As", "As", "As", "Ga", "Ga", "Ga", "Ga", "Ga", "Ga", "Y", "Y", "As", "Ir", "As", "Y", "Ir", "Y", "Y", "As", "Y", "As", "As", "As", "Y", "Y", "Ir", "Y", "Ir", "Y", "Ir", "Y", "Ir", "Y", "Ir", "Ir", "Ir", "Ir", "Ir", "Ir", "Ir", "Ir", "Y", "Y", "Y", "Y", "Y", "Y", "Ir", "Ir", "Ir", "Ir", "Ir", "Ir", "Y", "Y", "Y", "Y", "Y", "Y"], "cartesian_positions_angstrom": [[0.777, 0.843, -15.604], [0.8, 7.122, -15.46], [6.056, 6.037, -15.474], [6.078, 12.161, -15.319], [0.634, 3.938, -15.424], [3.404, 8.038, -15.34], [6.006, 3.061, -15.518], [5.973, 9.137, -15.377], [3.317, 4.888, -15.4], [3.38, 2.05, -15.365], [0.619, 9.973, -15.214], [3.232, 11.147, -15.406], [4.571, 10.27, -13.538], [8.128, 1.786, -13.404], [0.116, 6.0, -13.323], [4.089, 5.974, -13.18], [2.145, 0.002, -12.769], [6.081, 3.76, -12.832], [6.225, 8.005, -12.606], [2.086, 7.765, -12.16], [2.018, 4.039, -12.37], [0.334, 9.979, -11.906], [6.277, 11.906, -11.614], [4.016, 2.038, -11.416], [-0.041, 2.375, -11.04], [4.436, 9.432, -10.884], [7.009, 5.927, -10.204], [2.145, 10.044, -10.015], [1.381, 5.909, -9.919], [2.068, 2.036, -9.74], [4.242, 6.117, -9.916], [5.926, 2.127, -9.56], [6.029, 8.119, -8.748], [5.99, 11.89, -8.654], [1.952, 8.008, -8.55], [2.073, 4.061, -8.366], [6.008, 4.209, -8.404], [1.976, 11.984, -8.5], [4.051, 11.989, -7.163], [7.911, 8.034, -7.149], [7.926, 12.03, -7.143], [4.095, 8.051, -7.182], [0.017, 4.03, -6.99], [4.05, 4.051, -6.909], [4.018, 1.952, -5.675], [4.006, 6.1, -5.635], [4.015, 10.018, -5.695], [8.013, 1.978, -5.669], [8.017, 6.062, -5.658], [8.007, 10.033, -5.692], [6.015, 10.024, -4.253], [6.015, 2.005, -4.253], [6.015, 6.015, -4.253], [2.005, 10.024, -4.253], [2.005, 2.005, -4.253], [2.005, 6.015, -4.253], [6.015, 0.0, -2.835], [6.015, 4.01, -2.835], [6.015, 8.019, -2.835], [2.005, 12.029, -2.835], [2.005, 4.01, -2.835], [2.005, 8.019, -2.835], [0.0, 8.019, -1.418], [0.0, 0.0, -1.418], [0.0, 4.01, -1.418], [4.01, 8.019, -1.418], [4.01, 0.0, -1.418], [4.01, 4.01, -1.418], [0.0, 10.024, 0.0], [0.0, 2.005, 0.0], [0.0, 6.015, 0.0], [4.01, 10.024, 0.0], [4.01, 2.005, 0.0], [4.01, 6.015, 0.0], [2.005, 6.015, 1.418], [2.005, 10.024, 1.418], [2.005, 2.005, 1.418], [6.015, 6.015, 1.418], [6.015, 10.024, 1.418], [6.015, 2.005, 1.418], [2.005, 8.019, 2.835], [2.005, 12.029, 2.835], [2.005, 4.01, 2.835], [6.015, 8.019, 2.835], [6.015, 12.029, 2.835], [6.015, 4.01, 2.835], [4.01, 4.01, 4.253], [4.01, 8.019, 4.253], [4.01, 0.0, 4.253], [8.019, 4.01, 4.253], [8.019, 8.019, 4.253], [8.019, 0.0, 4.253], [3.991, 6.021, 5.653], [3.987, 10.03, 5.713], [3.982, 1.993, 5.665], [8.038, 6.001, 5.636], [8.08, 10.04, 5.688], [7.986, 2.011, 5.676], [6.022, 5.938, 7.013], [6.052, 10.019, 7.046], [1.979, 2.051, 7.085], [5.966, 1.996, 7.098], [1.992, 6.074, 7.09], [2.007, 10.06, 7.243], [6.352, 7.954, 8.404], [2.012, 4.053, 8.507], [5.853, 4.0, 8.497], [5.972, 12.006, 8.545], [2.141, 7.986, 8.598], [1.829, 0.154, 8.626], [4.314, 7.314, 9.648], [7.849, 4.328, 9.809], [3.873, 11.909, 9.956], [4.045, 4.722, 10.094], [0.282, 7.447, 10.2], [7.806, 0.42, 10.273], [5.646, 9.774, 10.56], [1.97, 2.516, 11.002], [0.269, 10.09, 11.507], [0.057, 5.581, 11.842], [4.386, 1.394, 12.038], [3.159, 6.882, 12.107], [3.948, 3.858, 12.481], [6.789, 2.801, 12.514], [2.762, 11.171, 12.641], [5.77, 5.428, 12.932], [7.221, 7.96, 13.017], [4.536, 9.107, 13.215], [1.802, 4.791, 13.221], [0.846, 0.998, 13.496], [7.593, 10.92, 15.09], [4.927, 0.962, 15.106], [5.037, 3.993, 15.252], [7.678, 5.018, 15.247], [7.553, 2.052, 15.279], [2.334, 2.884, 15.18], [2.359, 6.007, 15.366], [2.294, 8.936, 15.335], [2.241, 11.934, 15.368], [4.946, 6.977, 15.334], [4.963, 10.18, 15.421], [7.654, 7.996, 15.606], [3.579, 1.887, 17.646], [3.568, 7.921, 17.725], [0.915, 3.891, 17.657], [6.212, 11.965, 17.652], [0.902, 9.978, 17.696], [6.271, 5.921, 17.71], [0.858, 0.904, 17.72], [0.933, 6.914, 17.821], [6.229, 2.928, 17.747], [3.566, 10.961, 17.817], [6.238, 8.997, 17.797], [3.602, 4.894, 17.712], [2.2, 11.939, 20.295], [2.265, 5.889, 20.239], [7.577, 1.887, 20.25], [4.891, 9.964, 20.262], [7.578, 7.919, 20.211], [4.899, 3.904, 20.254], [7.578, 10.967, 20.172], [7.58, 4.881, 20.139], [4.897, 0.943, 20.191], [2.229, 8.927, 20.218], [4.898, 6.918, 20.148], [2.234, 2.881, 20.078]]}}, {"contact_face": "(110)", "contact_strains_percent": [3.3, -5.7], "area_angstrom2": 80.4, "formula": "As44Ga40Ir23Y31", "electron_barrier_eV": 0.33, "hole_barrier_eV": 0.9, "interface_energy_J_per_m2": -0.41, "rough_electron_barriers_at_the_semiconductors_upper_and_lower_faces_from_the_field_in_its_middle_eV": [0.24, 0.42], "k_mesh": [6, 2, 1], "largest_force_eV_per_angstrom": 0.08, "relaxation_settled": true, "thickest_mixed_layer_angstrom": 3.7, "contact_atoms": 54, "contact_atoms_over_3.6_angstrom_from_the_semiconductors": 24, "structure_from_the_learned_potential": {"lattice_angstrom": [[4.01, 4.01, 0.0], [-12.029, 8.019, 0.0], [1.373, 0.352, 37.637]], "species": ["Y", "Y", "Y", "Ir", "Y", "Y", "Ir", "Ir", "Ir", "Ir", "Ir", "Ir", "As", "As", "Y", "Y", "As", "Y", "Y", "Y", "As", "As", "Ga", "Ga", "Y", "Ga", "Ga", "Ga", "As", "As", "As", "As", "As", "Ga", "Ga", "Ga", "Ga", "Ga", "As", "As", "As", "As", "As", "Ga", "Ga", "Ga", "Ga", "Ga", "As", "As", "As", "As", "As", "Ga", "Ga", "Ga", "Ga", "Ga", "As", "As", "As", "As", "As", "Ga", "Ga", "Ga", "Ga", "Ga", "As", "As", "As", "As", "As", "Ga", "Ga", "Ga", "Ga", "Ga", "As", "As", "As", "As", "As", "Ga", "Ga", "Ga", "Ga", "Ga", "As", "As", "As", "As", "As", "Ga", "Ga", "Ga", "Ga", "Ga", "Y", "Y", "Y", "Y", "As", "Y", "As", "As", "Ir", "As", "Ir", "Ir", "Ir", "Ir", "Y", "Ir", "Y", "Y", "Y", "Y", "Ir", "Ir", "Ir", "Ir", "Ir", "Y", "Y", "Y", "Y", "Y", "Ir", "Ir", "Ir", "Ir", "Ir", "Y", "Y", "Y", "Y", "Y"], "cartesian_positions_angstrom": [[0.233, 4.179, -15.678], [3.607, 4.106, -15.588], [-6.171, 5.971, -15.541], [-4.977, 3.161, -15.709], [-2.968, 5.18, -15.674], [-9.428, 6.702, -15.409], [-7.384, 8.667, -15.424], [-4.155, 7.982, -15.379], [-2.054, 2.508, -15.867], [-10.088, 9.812, -14.657], [-0.597, 2.189, -13.692], [0.569, 6.224, -13.703], [-7.925, 10.152, -13.467], [-4.062, 6.171, -13.253], [-5.818, 3.868, -12.957], [-5.976, 8.181, -12.72], [-7.955, 6.139, -12.779], [-1.982, 4.124, -12.161], [-10.097, 8.222, -12.312], [1.812, 3.983, -12.419], [-0.089, 1.948, -11.26], [-0.034, 6.156, -11.258], [-4.792, 5.815, -10.609], [-7.177, 9.966, -10.498], [-7.883, 5.989, -9.9], [-9.657, 10.072, -9.838], [-2.38, 6.082, -9.808], [-2.046, 2.023, -9.685], [-5.97, 8.002, -8.878], [-9.98, 7.917, -8.7], [-6.048, 4.103, -8.545], [1.993, 3.986, -8.404], [-1.99, 4.07, -8.401], [-7.956, 8.067, -7.192], [-4.057, 7.983, -7.105], [-11.935, 7.996, -7.129], [-4.067, 4.02, -7.074], [-0.002, 3.994, -6.989], [0.02, 1.96, -5.67], [-8.025, 6.034, -5.734], [-7.998, 10.016, -5.708], [-0.007, 6.029, -5.658], [-4.032, 6.014, -5.669], [-6.015, 10.024, -4.253], [-2.005, 6.015, -4.253], [-6.015, 6.015, -4.253], [2.005, 2.005, -4.253], [-2.005, 2.005, -4.253], [-10.024, 8.019, -2.835], [-6.015, 4.01, -2.835], [-6.015, 8.019, -2.835], [2.005, 4.01, -2.835], [-2.005, 4.01, -2.835], [-4.01, 8.019, -1.418], [0.0, 4.01, -1.418], [-4.01, 4.01, -1.418], [-8.019, 8.019, -1.418], [0.0, 0.0, -1.418], [-8.019, 6.015, 0.0], [0.0, 6.015, 0.0], [-4.01, 6.015, 0.0], [-8.019, 10.024, 0.0], [0.0, 2.005, 0.0], [-2.005, 6.015, 1.418], [2.005, 2.005, 1.418], [-2.005, 2.005, 1.418], [-6.015, 6.015, 1.418], [-6.015, 10.024, 1.418], [-2.005, 8.019, 2.835], [2.005, 4.01, 2.835], [-2.005, 4.01, 2.835], [-6.015, 8.019, 2.835], [-10.024, 8.019, 2.835], [0.0, 4.01, 4.253], [-8.019, 8.019, 4.253], [0.0, 0.0, 4.253], [-4.01, 4.01, 4.253], [-4.01, 8.019, 4.253], [0.026, 6.01, 5.663], [-8.027, 10.024, 5.713], [-0.022, 1.998, 5.697], [-4.002, 6.014, 5.715], [-8.026, 6.019, 5.657], [-5.986, 9.984, 7.084], [-6.058, 5.983, 7.078], [-1.939, 6.023, 7.081], [-2.025, 1.988, 7.121], [1.969, 2.037, 7.105], [-1.92, 4.016, 8.529], [-10.11, 7.997, 8.526], [-5.948, 7.979, 8.572], [-6.061, 4.016, 8.553], [1.96, 3.978, 8.726], [-3.949, 4.647, 9.659], [-8.046, 8.486, 9.701], [-0.084, 2.909, 9.812], [-8.05, 11.161, 9.985], [-3.976, 7.316, 10.076], [-10.286, 9.159, 11.513], [-6.129, 5.417, 11.578], [-6.04, 9.242, 11.723], [-2.069, 1.25, 11.64], [-3.98, 3.363, 11.913], [-2.12, 5.554, 12.016], [-0.14, 3.441, 12.333], [-8.398, 11.167, 12.639], [-3.974, 7.524, 12.518], [-8.114, 7.283, 12.634], [-10.273, 7.582, 13.86], [-6.002, 6.889, 14.143], [-0.116, 5.213, 14.499], [3.14, 4.6, 14.581], [-5.412, 3.912, 14.614], [-3.426, 5.974, 14.647], [-2.158, 3.225, 14.574], [-4.408, 9.264, 14.848], [-7.821, 9.18, 14.839], [1.218, 2.499, 14.692], [-0.501, 2.751, 16.963], [-9.202, 9.968, 17.213], [-3.8, 3.61, 16.986], [-2.952, 8.443, 17.205], [-6.104, 9.239, 17.294], [1.493, 4.808, 17.018], [-11.245, 7.944, 16.967], [-1.752, 5.584, 17.051], [-4.974, 6.456, 17.06], [-8.083, 7.233, 17.516], [3.148, 4.424, 19.505], [-9.73, 7.657, 19.686], [-0.135, 5.097, 19.475], [-3.343, 5.911, 19.581], [-6.488, 6.793, 19.807], [1.093, 2.421, 19.371], [-7.749, 9.72, 19.931], [-2.198, 3.14, 19.395], [-5.372, 3.954, 19.59], [-4.499, 8.761, 19.737]]}, "structure_relaxed_in_r2scan": {"lattice_angstrom": [[4.01, 4.01, 0.0], [-12.029, 8.019, 0.0], [1.404, 0.371, 37.745]], "species": ["Y", "Y", "Y", "Ir", "Y", "Y", "Ir", "Ir", "Ir", "Ir", "Ir", "Ir", "As", "As", "Y", "Y", "As", "Y", "Y", "Y", "As", "As", "Ga", "Ga", "Y", "Ga", "Ga", "Ga", "As", "As", "As", "As", "As", "Ga", "Ga", "Ga", "Ga", "Ga", "As", "As", "As", "As", "As", "Ga", "Ga", "Ga", "Ga", "Ga", "As", "As", "As", "As", "As", "Ga", "Ga", "Ga", "Ga", "Ga", "As", "As", "As", "As", "As", "Ga", "Ga", "Ga", "Ga", "Ga", "As", "As", "As", "As", "As", "Ga", "Ga", "Ga", "Ga", "Ga", "As", "As", "As", "As", "As", "Ga", "Ga", "Ga", "Ga", "Ga", "As", "As", "As", "As", "As", "Ga", "Ga", "Ga", "Ga", "Ga", "Y", "Y", "Y", "Y", "As", "Y", "As", "As", "Ir", "As", "Ir", "Ir", "Ir", "Ir", "Y", "Ir", "Y", "Y", "Y", "Y", "Ir", "Ir", "Ir", "Ir", "Ir", "Y", "Y", "Y", "Y", "Y", "Ir", "Ir", "Ir", "Ir", "Ir", "Y", "Y", "Y", "Y", "Y"], "cartesian_positions_angstrom": [[0.209, 4.169, -15.756], [3.59, 4.123, -15.613], [-6.182, 5.978, -15.598], [-4.985, 3.204, -15.782], [-2.969, 5.214, -15.763], [-9.41, 6.702, -15.462], [-7.384, 8.692, -15.488], [-4.153, 7.981, -15.481], [-2.141, 2.526, -15.852], [-10.064, 9.791, -14.696], [-0.564, 2.165, -13.762], [0.464, 6.15, -13.697], [-7.912, 10.18, -13.529], [-4.061, 6.121, -13.277], [-5.87, 3.86, -13.075], [-5.912, 8.258, -12.814], [-7.906, 6.233, -12.739], [-1.948, 4.137, -12.327], [-10.107, 8.267, -12.409], [1.817, 4.026, -12.41], [-0.082, 1.969, -11.294], [-0.078, 6.247, -11.244], [-4.715, 5.764, -10.709], [-6.891, 10.002, -10.219], [-7.735, 5.995, -9.864], [-9.524, 10.048, -9.893], [-2.332, 6.074, -9.837], [-2.067, 2.034, -9.733], [-5.999, 8.028, -8.693], [-9.962, 7.952, -8.628], [-6.078, 4.065, -8.483], [2.007, 3.976, -8.456], [-1.999, 4.059, -8.412], [-7.961, 8.06, -7.113], [-4.053, 7.974, -7.056], [-11.956, 8.023, -7.124], [-4.062, 4.004, -7.075], [0.008, 3.993, -7.028], [0.014, 1.979, -5.659], [-8.027, 6.023, -5.686], [-8.011, 10.041, -5.676], [-0.002, 6.016, -5.656], [-4.033, 5.99, -5.642], [-6.015, 10.024, -4.253], [-2.005, 6.015, -4.253], [-6.015, 6.015, -4.253], [2.005, 2.005, -4.253], [-2.005, 2.005, -4.253], [-10.024, 8.019, -2.835], [-6.015, 4.01, -2.835], [-6.015, 8.019, -2.835], [2.005, 4.01, -2.835], [-2.005, 4.01, -2.835], [-4.01, 8.019, -1.418], [0.0, 4.01, -1.418], [-4.01, 4.01, -1.418], [-8.019, 8.019, -1.418], [0.0, 0.0, -1.418], [-8.019, 6.015, 0.0], [0.0, 6.015, 0.0], [-4.01, 6.015, 0.0], [-8.019, 10.024, 0.0], [0.0, 2.005, 0.0], [-2.005, 6.015, 1.418], [2.005, 2.005, 1.418], [-2.005, 2.005, 1.418], [-6.015, 6.015, 1.418], [-6.015, 10.024, 1.418], [-2.005, 8.019, 2.835], [2.005, 4.01, 2.835], [-2.005, 4.01, 2.835], [-6.015, 8.019, 2.835], [-10.024, 8.019, 2.835], [0.0, 4.01, 4.253], [-8.019, 8.019, 4.253], [0.0, 0.0, 4.253], [-4.01, 4.01, 4.253], [-4.01, 8.019, 4.253], [0.038, 6.007, 5.65], [-8.009, 10.03, 5.683], [-0.021, 2.0, 5.684], [-3.995, 6.007, 5.698], [-8.012, 6.018, 5.633], [-5.965, 9.997, 7.068], [-6.054, 5.982, 7.068], [-1.928, 6.015, 7.069], [-2.024, 1.954, 7.134], [1.991, 2.022, 7.082], [-1.925, 4.002, 8.487], [-10.073, 8.008, 8.474], [-5.926, 7.983, 8.5], [-6.074, 4.003, 8.527], [1.965, 3.945, 8.71], [-3.963, 4.624, 9.629], [-8.015, 8.423, 9.698], [-0.092, 2.887, 9.766], [-8.008, 11.134, 9.941], [-4.002, 7.268, 10.017], [-10.276, 9.144, 11.498], [-6.198, 5.404, 11.564], [-6.066, 9.25, 11.701], [-2.088, 1.257, 11.703], [-4.003, 3.39, 11.903], [-2.122, 5.557, 12.036], [-0.152, 3.441, 12.285], [-8.41, 11.16, 12.632], [-4.012, 7.502, 12.45], [-8.145, 7.269, 12.668], [-10.318, 7.594, 13.883], [-6.002, 6.88, 14.072], [-0.125, 5.203, 14.488], [3.078, 4.561, 14.603], [-5.406, 3.957, 14.605], [-3.439, 6.037, 14.638], [-2.176, 3.238, 14.591], [-4.439, 9.222, 14.874], [-7.824, 9.2, 14.835], [1.155, 2.471, 14.694], [-0.525, 2.774, 17.002], [-9.268, 9.994, 17.187], [-3.785, 3.63, 17.011], [-2.97, 8.465, 17.203], [-6.126, 9.256, 17.328], [1.47, 4.821, 17.04], [-11.276, 7.938, 16.993], [-1.763, 5.616, 17.059], [-4.992, 6.472, 17.074], [-8.119, 7.263, 17.539], [3.125, 4.389, 19.522], [-9.717, 7.671, 19.778], [-0.133, 5.126, 19.494], [-3.328, 5.967, 19.595], [-6.493, 6.814, 19.814], [1.058, 2.402, 19.429], [-7.75, 9.736, 19.982], [-2.183, 3.157, 19.448], [-5.344, 3.999, 19.596], [-4.495, 8.769, 19.768]]}}, {"contact_face": "(110)", "contact_strains_percent": [1.7, -4.2], "area_angstrom2": 96.5, "formula": "As54Ga48Ir27Y35", "electron_barrier_eV": 0.41, "hole_barrier_eV": 0.81, "interface_energy_J_per_m2": -0.18, "rough_electron_barriers_at_the_semiconductors_upper_and_lower_faces_from_the_field_in_its_middle_eV": [0.26, 0.57], "k_mesh": [6, 2, 1], "largest_force_eV_per_angstrom": 0.076, "relaxation_settled": true, "thickest_mixed_layer_angstrom": 2.0, "contact_atoms": 62, "contact_atoms_over_3.6_angstrom_from_the_semiconductors": 32, "structure_from_the_learned_potential": {"lattice_angstrom": [[4.01, 4.01, 0.0], [-12.029, 12.029, 0.0], [2.346, -5.506, 37.863]], "species": ["Y", "Y", "Ir", "Y", "Y", "Ir", "Y", "Ir", "Ir", "Y", "Ir", "Ir", "As", "Ir", "Ir", "As", "Y", "Y", "Y", "Y", "Y", "Y", "As", "As", "As", "As", "Ga", "Ga", "Ga", "Ga", "Ga", "Ga", "As", "As", "As", "As", "As", "As", "Ga", "Ga", "Ga", "Ga", "Ga", "Ga", "As", "As", "As", "As", "As", "As", "Ga", "Ga", "Ga", "Ga", "Ga", "Ga", "As", "As", "As", "As", "As", "As", "Ga", "Ga", "Ga", "Ga", "Ga", "Ga", "As", "As", "As", "As", "As", "As", "Ga", "Ga", "Ga", "Ga", "Ga", "Ga", "As", "As", "As", "As", "As", "As", "Ga", "Ga", "Ga", "Ga", "Ga", "Ga", "As", "As", "As", "As", "As", "As", "Ga", "Ga", "Ga", "Ga", "Ga", "Ga", "As", "As", "As", "As", "As", "As", "Ga", "Ga", "Ga", "Ga", "Ga", "Ga", "As", "As", "Y", "As", "Y", "Y", "As", "Y", "Y", "Ir", "As", "As", "Ir", "Y", "Y", "Y", "Ir", "Y", "Y", "Ir", "Ir", "Y", "Ir", "Ir", "Ir", "Ir", "Ir", "Ir", "Ir", "Ir", "Y", "Y", "Y", "Y", "Y", "Y", "Ir", "Ir", "Ir", "Ir", "Ir", "Ir", "Y", "Y", "Y", "Y", "Y", "Y"], "cartesian_positions_angstrom": [[-1.308, 2.265, -15.718], [-9.814, 13.794, -15.72], [-8.454, 11.213, -15.677], [-7.354, 8.027, -15.632], [-3.791, 8.063, -15.518], [0.686, 4.276, -15.543], [-6.489, 13.245, -15.463], [-11.834, 11.796, -15.601], [-2.624, 4.96, -15.411], [-0.544, 6.879, -15.243], [-5.42, 5.764, -14.555], [-5.853, 10.356, -14.866], [-3.715, 10.08, -13.457], [0.408, 1.915, -13.629], [-8.146, 9.826, -13.551], [-3.296, 6.18, -13.257], [2.334, 4.031, -12.979], [-9.977, 11.747, -12.801], [-1.349, 4.111, -12.782], [-5.855, 8.089, -12.411], [-5.929, 11.742, -12.285], [-1.588, 8.319, -12.112], [0.478, 6.241, -12.025], [-8.009, 13.88, -11.587], [0.173, 2.014, -11.24], [-8.067, 9.686, -11.117], [1.99, 6.05, -10.03], [-5.66, 6.192, -9.95], [-5.738, 9.935, -9.954], [-9.854, 14.007, -9.866], [-6.145, 13.976, -9.817], [-3.098, 6.036, -9.714], [-2.001, 8.044, -8.661], [-2.02, 4.054, -8.628], [2.022, 4.046, -8.551], [-6.052, 11.937, -8.478], [-10.027, 12.005, -8.46], [-5.985, 8.048, -8.423], [-0.002, 7.969, -7.157], [-0.02, 4.033, -7.149], [-3.953, 8.034, -7.083], [-4.028, 12.023, -7.075], [3.984, 4.053, -7.071], [-8.031, 11.98, -7.039], [-8.023, 9.997, -5.644], [-8.024, 14.038, -5.688], [-4.002, 5.986, -5.711], [-3.998, 10.023, -5.663], [-0.006, 2.043, -5.683], [-0.006, 6.004, -5.692], [-6.015, 6.015, -4.253], [-6.015, 10.024, -4.253], [-2.005, 2.005, -4.253], [-2.005, 6.015, -4.253], [-10.024, 10.024, -4.253], [-10.024, 14.034, -4.253], [-6.015, 8.019, -2.835], [-6.015, 12.029, -2.835], [-2.005, 4.01, -2.835], [-2.005, 8.019, -2.835], [-10.024, 12.029, -2.835], [2.005, 4.01, -2.835], [-4.01, 4.01, -1.418], [-4.01, 8.019, -1.418], [0.0, 0.0, -1.418], [0.0, 4.01, -1.418], [-8.019, 8.019, -1.418], [-8.019, 12.029, -1.418], [-4.01, 6.015, 0.0], [-4.01, 10.024, 0.0], [0.0, 2.005, 0.0], [0.0, 6.015, 0.0], [-8.019, 10.024, 0.0], [-8.019, 14.034, 0.0], [-2.005, 2.005, 1.418], [-2.005, 6.015, 1.418], [-10.024, 10.024, 1.418], [2.005, 2.005, 1.418], [-6.015, 6.015, 1.418], [-6.015, 10.024, 1.418], [-2.005, 4.01, 2.835], [-2.005, 8.019, 2.835], [-10.024, 12.029, 2.835], [2.005, 4.01, 2.835], [-6.015, 8.019, 2.835], [-6.015, 12.029, 2.835], [0.0, 0.0, 4.253], [0.0, 4.01, 4.253], [-8.019, 8.019, 4.253], [-8.019, 12.029, 4.253], [-4.01, 4.01, 4.253], [-4.01, 8.019, 4.253], [0.036, 1.999, 5.701], [0.01, 6.012, 5.7], [-8.05, 10.043, 5.689], [-8.04, 14.04, 5.725], [-4.024, 6.011, 5.667], [-3.988, 10.012, 5.662], [-6.007, 10.01, 7.005], [-1.999, 9.981, 7.079], [-2.035, 5.982, 7.061], [2.049, 5.969, 7.095], [-10.047, 10.11, 7.128], [-10.03, 14.029, 7.195], [-6.035, 8.008, 8.453], [-5.933, 12.014, 8.407], [-2.036, 3.994, 8.5], [-2.006, 7.98, 8.519], [1.935, 4.04, 8.65], [-10.094, 12.041, 8.722], [-4.078, 7.867, 9.836], [0.029, 7.607, 9.917], [-7.808, 12.136, 9.886], [-8.003, 7.998, 9.885], [-0.156, 4.558, 9.952], [-0.203, 0.378, 10.206], [-3.989, 5.868, 11.461], [-7.884, 9.968, 11.518], [-2.086, 7.908, 12.03], [-4.042, 10.07, 11.537], [-9.628, 12.254, 11.971], [1.331, 5.922, 12.164], [-0.209, 3.469, 12.246], [-5.936, 7.97, 12.328], [-6.039, 12.363, 12.417], [-0.114, 0.972, 12.582], [-7.985, 14.493, 12.489], [-0.501, 6.918, 14.005], [-2.588, 7.687, 14.983], [1.906, 3.14, 14.39], [-3.963, 10.093, 14.728], [-7.454, 10.291, 14.803], [-8.508, 12.877, 14.723], [-1.346, 4.2, 14.927], [-4.485, 5.681, 14.762], [1.186, 5.712, 15.165], [-0.197, 1.417, 15.223], [-10.719, 11.101, 15.037], [-5.864, 8.012, 15.078], [-5.512, 12.414, 15.124], [-9.005, 10.792, 17.378], [-5.657, 10.212, 17.337], [-8.356, 15.491, 17.474], [-2.875, 5.044, 17.268], [0.467, 4.015, 17.304], [-2.12, 9.662, 17.313], [-7.049, 12.816, 17.442], [-7.618, 8.172, 17.42], [-10.295, 13.49, 17.468], [-0.778, 6.993, 17.164], [-1.598, 2.042, 17.646], [-4.167, 7.691, 17.45], [-5.288, 12.553, 19.776], [-5.794, 7.908, 19.841], [-8.759, 13.251, 19.952], [0.784, 6.604, 19.926], [0.062, 1.83, 19.986], [-2.418, 7.28, 19.784], [-7.275, 10.529, 19.795], [-3.832, 9.932, 19.809], [-10.682, 11.197, 19.896], [-1.185, 4.605, 19.529], [1.987, 3.857, 20.164], [-4.429, 5.261, 19.91]]}, "structure_relaxed_in_r2scan": {"lattice_angstrom": [[4.01, 4.01, 0.0], [-12.029, 12.029, 0.0], [2.302, -5.462, 37.87]], "species": ["Y", "Y", "Ir", "Y", "Y", "Ir", "Y", "Ir", "Ir", "Y", "Ir", "Ir", "As", "Ir", "Ir", "As", "Y", "Y", "Y", "Y", "Y", "Y", "As", "As", "As", "As", "Ga", "Ga", "Ga", "Ga", "Ga", "Ga", "As", "As", "As", "As", "As", "As", "Ga", "Ga", "Ga", "Ga", "Ga", "Ga", "As", "As", "As", "As", "As", "As", "Ga", "Ga", "Ga", "Ga", "Ga", "Ga", "As", "As", "As", "As", "As", "As", "Ga", "Ga", "Ga", "Ga", "Ga", "Ga", "As", "As", "As", "As", "As", "As", "Ga", "Ga", "Ga", "Ga", "Ga", "Ga", "As", "As", "As", "As", "As", "As", "Ga", "Ga", "Ga", "Ga", "Ga", "Ga", "As", "As", "As", "As", "As", "As", "Ga", "Ga", "Ga", "Ga", "Ga", "Ga", "As", "As", "As", "As", "As", "As", "Ga", "Ga", "Ga", "Ga", "Ga", "Ga", "As", "As", "Y", "As", "Y", "Y", "As", "Y", "Y", "Ir", "As", "As", "Ir", "Y", "Y", "Y", "Ir", "Y", "Y", "Ir", "Ir", "Y", "Ir", "Ir", "Ir", "Ir", "Ir", "Ir", "Ir", "Ir", "Y", "Y", "Y", "Y", "Y", "Y", "Ir", "Ir", "Ir", "Ir", "Ir", "Ir", "Y", "Y", "Y", "Y", "Y", "Y"], "cartesian_positions_angstrom": [[-1.264, 2.27, -15.701], [-9.752, 13.805, -15.694], [-8.362, 11.236, -15.682], [-7.333, 8.081, -15.611], [-3.8, 8.018, -15.499], [0.748, 4.273, -15.562], [-6.428, 13.277, -15.487], [-11.77, 11.826, -15.564], [-2.59, 4.929, -15.339], [-0.524, 6.855, -15.252], [-5.401, 5.754, -14.62], [-5.839, 10.345, -14.846], [-3.685, 10.062, -13.483], [0.441, 2.105, -13.573], [-8.167, 9.875, -13.54], [-3.35, 6.196, -13.238], [2.358, 4.089, -12.994], [-10.004, 11.744, -12.807], [-1.387, 4.142, -12.741], [-5.905, 8.173, -12.432], [-5.848, 11.777, -12.295], [-1.604, 8.378, -12.148], [0.468, 6.252, -11.993], [-8.037, 13.889, -11.567], [0.136, 1.91, -11.197], [-8.062, 9.734, -11.094], [1.956, 6.023, -10.005], [-5.664, 6.222, -9.945], [-5.735, 9.943, -9.937], [-9.861, 13.996, -9.864], [-6.153, 13.969, -9.827], [-3.108, 6.031, -9.629], [-2.013, 8.07, -8.634], [-2.014, 4.028, -8.592], [1.998, 4.028, -8.529], [-6.062, 11.946, -8.471], [-10.031, 11.994, -8.459], [-5.996, 8.064, -8.39], [-0.017, 7.963, -7.149], [-0.02, 4.014, -7.126], [-3.964, 8.043, -7.061], [-4.04, 12.022, -7.075], [3.984, 4.042, -7.075], [-8.034, 11.972, -7.04], [-8.026, 9.994, -5.635], [-8.028, 14.033, -5.679], [-4.002, 5.983, -5.695], [-4.0, 10.03, -5.642], [-0.007, 2.027, -5.67], [-0.006, 6.0, -5.68], [-6.015, 6.015, -4.253], [-6.015, 10.024, -4.253], [-2.005, 2.005, -4.253], [-2.005, 6.015, -4.253], [-10.024, 10.024, -4.253], [-10.024, 14.034, -4.253], [-6.015, 8.019, -2.835], [-6.015, 12.029, -2.835], [-2.005, 4.01, -2.835], [-2.005, 8.019, -2.835], [-10.024, 12.029, -2.835], [2.005, 4.01, -2.835], [-4.01, 4.01, -1.418], [-4.01, 8.019, -1.418], [0.0, 0.0, -1.418], [0.0, 4.01, -1.418], [-8.019, 8.019, -1.418], [-8.019, 12.029, -1.418], [-4.01, 6.015, 0.0], [-4.01, 10.024, 0.0], [0.0, 2.005, 0.0], [0.0, 6.015, 0.0], [-8.019, 10.024, 0.0], [-8.019, 14.034, 0.0], [-2.005, 2.005, 1.418], [-2.005, 6.015, 1.418], [-10.024, 10.024, 1.418], [2.005, 2.005, 1.418], [-6.015, 6.015, 1.418], [-6.015, 10.024, 1.418], [-2.005, 4.01, 2.835], [-2.005, 8.019, 2.835], [-10.024, 12.029, 2.835], [2.005, 4.01, 2.835], [-6.015, 8.019, 2.835], [-6.015, 12.029, 2.835], [0.0, 0.0, 4.253], [0.0, 4.01, 4.253], [-8.019, 8.019, 4.253], [-8.019, 12.029, 4.253], [-4.01, 4.01, 4.253], [-4.01, 8.019, 4.253], [0.041, 1.998, 5.682], [0.006, 6.01, 5.688], [-8.035, 10.039, 5.669], [-8.028, 14.028, 5.685], [-4.02, 6.011, 5.659], [-3.98, 10.007, 5.65], [-5.995, 10.012, 7.003], [-1.996, 9.954, 7.088], [-2.036, 5.973, 7.084], [2.052, 5.971, 7.086], [-10.037, 10.092, 7.102], [-10.004, 14.008, 7.163], [-6.04, 8.006, 8.432], [-5.933, 12.015, 8.39], [-2.025, 3.974, 8.488], [-1.967, 7.97, 8.554], [1.974, 4.004, 8.575], [-10.071, 12.02, 8.662], [-4.075, 7.811, 9.794], [0.087, 7.541, 9.971], [-7.826, 12.185, 9.851], [-8.005, 8.016, 9.864], [-0.109, 4.59, 9.884], [-0.179, 0.353, 10.143], [-3.938, 5.98, 11.472], [-7.886, 9.996, 11.422], [-2.025, 8.017, 11.955], [-4.014, 10.168, 11.552], [-9.635, 12.252, 11.991], [1.297, 5.858, 12.127], [-0.272, 3.422, 12.176], [-5.889, 8.062, 12.323], [-6.028, 12.395, 12.395], [-0.135, 0.948, 12.52], [-8.018, 14.467, 12.529], [-0.554, 6.882, 13.98], [-2.621, 7.743, 14.912], [1.819, 3.108, 14.332], [-3.946, 10.167, 14.734], [-7.466, 10.35, 14.817], [-8.529, 12.906, 14.779], [-1.351, 4.154, 14.921], [-4.484, 5.685, 14.76], [1.131, 5.693, 15.146], [-0.301, 1.411, 15.191], [-10.762, 11.158, 15.038], [-5.832, 8.07, 15.036], [-5.538, 12.471, 15.08], [-9.018, 10.839, 17.376], [-5.625, 10.255, 17.352], [-8.378, 15.518, 17.497], [-2.867, 5.014, 17.249], [0.415, 4.068, 17.38], [-2.137, 9.692, 17.32], [-7.049, 12.857, 17.436], [-7.611, 8.234, 17.401], [-10.332, 13.537, 17.452], [-0.809, 6.994, 17.133], [-1.613, 2.078, 17.653], [-4.163, 7.705, 17.417], [-5.269, 12.592, 19.802], [-5.8, 7.943, 19.832], [-8.75, 13.268, 19.945], [0.766, 6.627, 19.924], [0.061, 1.861, 20.042], [-2.438, 7.299, 19.8], [-7.275, 10.578, 19.802], [-3.84, 9.976, 19.814], [-10.687, 11.235, 19.902], [-1.196, 4.632, 19.626], [1.993, 3.878, 20.168], [-4.453, 5.286, 19.88]]}}, {"contact_face": "(111)", "contact_strains_percent": [-0.4, -4.2], "area_angstrom2": 96.5, "formula": "As49Ga46Ir30Y38", "electron_barrier_eV": 0.29, "hole_barrier_eV": 0.94, "interface_energy_J_per_m2": -0.1, "rough_electron_barriers_at_the_semiconductors_upper_and_lower_faces_from_the_field_in_its_middle_eV": [0.07, 0.51], "k_mesh": [4, 2, 1], "largest_force_eV_per_angstrom": 0.093, "relaxation_settled": true, "thickest_mixed_layer_angstrom": 2.8, "contact_atoms": 68, "contact_atoms_over_3.6_angstrom_from_the_semiconductors": 36, "structure_from_the_learned_potential": {"lattice_angstrom": [[-8.019, 0.0, 0.0], [-4.01, -12.029, 0.0], [4.264, -0.92, 37.074]], "species": ["Ir", "Ir", "Ir", "Ir", "Ir", "Y", "Y", "Y", "Y", "Y", "Ir", "Ir", "Ir", "Ir", "Ir", "As", "Y", "Y", "Y", "Y", "Y", "Y", "As", "As", "As", "As", "As", "As", "Ga", "Ga", "Ga", "Ga", "Ga", "Ga", "As", "As", "As", "As", "As", "As", "Ga", "Ga", "Ga", "Ga", "Ga", "Ga", "As", "As", "As", "As", "As", "As", "Ga", "Ga", "Ga", "Ga", "Ga", "Ga", "As", "As", "As", "As", "As", "As", "Ga", "Ga", "Ga", "Ga", "Ga", "Ga", "As", "As", "As", "As", "As", "As", "Ga", "Ga", "Ga", "Ga", "Ga", "Ga", "As", "As", "As", "As", "As", "As", "Ga", "Ga", "Ga", "Ga", "Ga", "Ga", "As", "As", "As", "As", "As", "As", "Ga", "Ga", "Ga", "Ga", "Ga", "Ga", "As", "As", "As", "As", "As", "As", "Y", "Y", "Y", "Ga", "Ga", "Ga", "Y", "Y", "Y", "Y", "Ga", "Ir", "Ir", "Ir", "Ir", "Ir", "Y", "Y", "Y", "Y", "Y", "Ir", "Ir", "Ir", "Ir", "Ir", "Y", "Y", "Y", "Y", "Y", "Ir", "Ir", "Ir", "Ir", "Ir", "Y", "Y", "Y", "Y", "Y", "Ir", "Ir", "Ir", "Ir", "Ir", "Y", "Y", "Y", "Y", "Y"], "cartesian_positions_angstrom": [[-6.689, -5.558, -16.664], [-6.723, -10.35, -16.798], [-6.646, -0.632, -16.271], [-2.561, -3.11, -16.243], [-10.8, -7.951, -16.326], [-3.825, -0.449, -15.288], [-8.014, -8.205, -15.458], [-4.129, -5.323, -15.399], [-7.738, -3.198, -15.331], [-4.409, -10.357, -15.163], [-5.279, -7.675, -14.738], [-9.68, -10.303, -14.651], [-1.202, -1.037, -14.366], [-9.292, -5.648, -14.717], [-5.059, -2.713, -14.351], [-6.913, -5.862, -14.183], [-6.567, -0.394, -13.12], [-10.654, -7.83, -13.271], [-2.43, -3.522, -13.152], [-6.195, -11.921, -12.043], [-6.144, -8.089, -12.123], [-6.111, -4.04, -12.137], [-8.419, -9.968, -12.503], [-8.056, -6.063, -11.32], [-8.25, -2.099, -11.511], [-4.021, -10.054, -11.685], [-4.245, -1.879, -11.554], [-4.04, -5.962, -11.428], [-9.938, -9.985, -10.342], [-6.157, -1.929, -9.887], [-2.16, -2.115, -9.88], [-2.048, -6.037, -9.919], [-6.06, -9.996, -9.898], [-6.063, -6.031, -9.774], [-9.973, -8.113, -8.635], [-10.018, -11.896, -8.646], [-2.0, -0.026, -8.531], [-6.039, -3.963, -8.472], [-2.06, -4.063, -8.462], [-5.928, -8.05, -8.422], [-3.88, -8.064, -7.088], [-11.982, -12.01, -7.132], [-8.048, -12.016, -7.132], [-8.03, -8.041, -7.116], [-4.033, -4.0, -7.037], [-8.054, -4.002, -7.067], [-8.026, -6.03, -5.693], [-8.013, -1.985, -5.694], [-4.001, -6.038, -5.684], [-4.02, -1.977, -5.681], [-8.022, -10.031, -5.689], [-4.003, -10.045, -5.673], [-6.015, -10.024, -4.253], [-6.015, -6.015, -4.253], [-10.024, -10.024, -4.253], [-10.024, -6.015, -4.253], [-2.005, -2.005, -4.253], [-6.015, -2.005, -4.253], [-6.015, -8.019, -2.835], [-6.015, -4.01, -2.835], [-10.024, -8.019, -2.835], [-2.005, -4.01, -2.835], [-2.005, 0.0, -2.835], [-6.015, 0.0, -2.835], [-4.01, -12.029, -1.418], [-4.01, -8.019, -1.418], [-8.019, -12.029, -1.418], [-8.019, -8.019, -1.418], [-8.019, -4.01, -1.418], [-4.01, -4.01, -1.418], [-4.01, -10.024, 0.0], [-4.01, -6.015, 0.0], [-8.019, -10.024, 0.0], [-8.019, -6.015, 0.0], [-8.019, -2.005, 0.0], [-4.01, -2.005, 0.0], [-6.015, -2.005, 1.418], [-10.024, -10.024, 1.418], [-2.005, -2.005, 1.418], [-6.015, -10.024, 1.418], [-6.015, -6.015, 1.418], [-2.005, -6.015, 1.418], [-10.024, -12.029, 2.835], [-10.024, -8.019, 2.835], [-6.015, -12.029, 2.835], [-6.015, -8.019, 2.835], [-6.015, -4.01, 2.835], [-2.005, -4.01, 2.835], [-4.01, -4.01, 4.253], [-8.019, -12.029, 4.253], [-8.019, -4.01, 4.253], [-4.01, -12.029, 4.253], [-4.01, -8.019, 4.253], [-8.019, -8.019, 4.253], [-3.98, -2.003, 5.617], [-8.007, -10.018, 5.674], [-8.041, -2.008, 5.698], [-4.047, -10.008, 5.68], [-4.013, -6.03, 5.733], [-8.018, -6.028, 5.73], [-5.923, -2.066, 6.992], [-10.039, -9.877, 7.021], [-6.033, -10.024, 7.126], [-2.1, -2.035, 7.107], [-6.022, -6.078, 7.181], [-2.002, -5.99, 7.169], [-10.062, -12.003, 8.419], [-5.992, -4.021, 8.58], [-6.026, -12.031, 8.648], [-10.005, -8.008, 8.718], [-1.91, -3.958, 8.692], [-6.034, -8.124, 8.788], [-7.946, -1.892, 9.239], [-8.142, -10.387, 9.632], [-3.938, -10.001, 9.715], [-3.966, -3.625, 10.039], [-8.006, -6.736, 10.019], [-5.38, -1.107, 10.688], [-2.763, -6.489, 11.321], [-2.505, -1.408, 11.393], [-6.525, -4.198, 11.469], [-6.334, -8.62, 11.717], [-10.526, -11.178, 12.088], [-7.71, -1.562, 12.0], [-7.944, -11.222, 12.341], [-7.999, -6.43, 12.478], [-3.796, -8.91, 12.494], [-3.911, -4.064, 12.523], [-9.185, -8.854, 13.449], [-9.214, -3.951, 13.421], [-5.142, -11.266, 13.48], [-5.23, -1.66, 13.576], [-5.18, -6.386, 13.681], [-2.495, -6.41, 14.398], [-2.52, -1.616, 14.445], [-6.532, -4.025, 14.558], [-6.528, -8.88, 14.565], [-10.531, -11.262, 14.61], [-7.865, -1.655, 15.562], [-7.83, -11.282, 15.534], [-3.826, -8.829, 15.548], [-7.874, -6.417, 15.531], [-3.799, -4.001, 15.599], [-5.169, -11.255, 16.487], [-9.168, -8.856, 16.48], [-5.177, -6.428, 16.569], [-9.137, -4.021, 16.552], [-5.161, -1.636, 16.585], [-6.443, -4.026, 17.638], [-2.453, -1.64, 17.616], [-10.519, -11.267, 17.53], [-6.5, -8.846, 17.576], [-2.472, -6.417, 17.51], [-7.759, -1.604, 18.62], [-7.851, -11.291, 18.544], [-3.83, -8.849, 18.556], [-7.845, -6.399, 18.587], [-3.709, -4.063, 18.677], [-5.163, -6.473, 19.601], [-9.016, -3.902, 19.684], [-5.035, -1.696, 19.695], [-5.26, -11.264, 19.558], [-9.115, -8.855, 19.501]]}, "structure_relaxed_in_r2scan": {"lattice_angstrom": [[-8.019, 0.0, 0.0], [-4.01, -12.029, 0.0], [4.312, -0.917, 37.099]], "species": ["Ir", "Ir", "Ir", "Ir", "Ir", "Y", "Y", "Y", "Y", "Y", "Ir", "Ir", "Ir", "Ir", "Ir", "As", "Y", "Y", "Y", "Y", "Y", "Y", "As", "As", "As", "As", "As", "As", "Ga", "Ga", "Ga", "Ga", "Ga", "Ga", "As", "As", "As", "As", "As", "As", "Ga", "Ga", "Ga", "Ga", "Ga", "Ga", "As", "As", "As", "As", "As", "As", "Ga", "Ga", "Ga", "Ga", "Ga", "Ga", "As", "As", "As", "As", "As", "As", "Ga", "Ga", "Ga", "Ga", "Ga", "Ga", "As", "As", "As", "As", "As", "As", "Ga", "Ga", "Ga", "Ga", "Ga", "Ga", "As", "As", "As", "As", "As", "As", "Ga", "Ga", "Ga", "Ga", "Ga", "Ga", "As", "As", "As", "As", "As", "As", "Ga", "Ga", "Ga", "Ga", "Ga", "Ga", "As", "As", "As", "As", "As", "As", "Y", "Y", "Y", "Ga", "Ga", "Ga", "Y", "Y", "Y", "Y", "Ga", "Ir", "Ir", "Ir", "Ir", "Ir", "Y", "Y", "Y", "Y", "Y", "Ir", "Ir", "Ir", "Ir", "Ir", "Y", "Y", "Y", "Y", "Y", "Ir", "Ir", "Ir", "Ir", "Ir", "Y", "Y", "Y", "Y", "Y", "Ir", "Ir", "Ir", "Ir", "Ir", "Y", "Y", "Y", "Y", "Y"], "cartesian_positions_angstrom": [[-6.701, -5.548, -16.681], [-6.77, -10.348, -16.814], [-6.694, -0.621, -16.326], [-2.589, -3.102, -16.289], [-10.826, -7.952, -16.375], [-3.873, -0.472, -15.317], [-8.064, -8.224, -15.461], [-4.14, -5.32, -15.406], [-7.782, -3.18, -15.368], [-4.428, -10.335, -15.18], [-5.293, -7.66, -14.75], [-9.689, -10.365, -14.638], [-1.243, -1.008, -14.44], [-9.318, -5.607, -14.732], [-5.108, -2.723, -14.386], [-6.953, -5.88, -14.208], [-6.656, -0.449, -13.159], [-10.71, -7.814, -13.311], [-2.437, -3.468, -13.172], [-6.17, -11.926, -12.054], [-6.123, -8.121, -12.095], [-6.118, -4.043, -12.173], [-8.395, -9.935, -12.582], [-7.988, -6.091, -11.244], [-8.227, -2.125, -11.394], [-4.019, -10.072, -11.65], [-4.233, -1.86, -11.483], [-4.013, -5.946, -11.396], [-9.897, -9.983, -10.399], [-6.167, -1.91, -9.852], [-2.187, -2.13, -9.848], [-2.023, -6.038, -9.908], [-6.183, -10.011, -9.874], [-6.017, -6.026, -9.731], [-9.968, -8.122, -8.63], [-10.009, -11.871, -8.622], [-1.994, -0.038, -8.51], [-6.016, -3.956, -8.443], [-2.052, -4.075, -8.434], [-5.92, -8.057, -8.397], [-3.882, -8.069, -7.089], [-11.985, -12.006, -7.137], [-8.04, -12.02, -7.135], [-8.02, -8.035, -7.123], [-4.028, -4.006, -7.022], [-8.037, -4.0, -7.064], [-8.026, -6.03, -5.676], [-8.009, -1.982, -5.674], [-3.997, -6.043, -5.66], [-4.016, -1.976, -5.661], [-8.021, -10.029, -5.675], [-4.001, -10.045, -5.654], [-6.015, -10.024, -4.253], [-6.015, -6.015, -4.253], [-10.024, -10.024, -4.253], [-10.024, -6.015, -4.253], [-2.005, -2.005, -4.253], [-6.015, -2.005, -4.253], [-6.015, -8.019, -2.835], [-6.015, -4.01, -2.835], [-10.024, -8.019, -2.835], [-2.005, -4.01, -2.835], [-2.005, 0.0, -2.835], [-6.015, 0.0, -2.835], [-4.01, -12.029, -1.418], [-4.01, -8.019, -1.418], [-8.019, -12.029, -1.418], [-8.019, -8.019, -1.418], [-8.019, -4.01, -1.418], [-4.01, -4.01, -1.418], [-4.01, -10.024, 0.0], [-4.01, -6.015, 0.0], [-8.019, -10.024, 0.0], [-8.019, -6.015, 0.0], [-8.019, -2.005, 0.0], [-4.01, -2.005, 0.0], [-6.015, -2.005, 1.418], [-10.024, -10.024, 1.418], [-2.005, -2.005, 1.418], [-6.015, -10.024, 1.418], [-6.015, -6.015, 1.418], [-2.005, -6.015, 1.418], [-10.024, -12.029, 2.835], [-10.024, -8.019, 2.835], [-6.015, -12.029, 2.835], [-6.015, -8.019, 2.835], [-6.015, -4.01, 2.835], [-2.005, -4.01, 2.835], [-4.01, -4.01, 4.253], [-8.019, -12.029, 4.253], [-8.019, -4.01, 4.253], [-4.01, -12.029, 4.253], [-4.01, -8.019, 4.253], [-8.019, -8.019, 4.253], [-3.982, -2.001, 5.599], [-8.021, -10.023, 5.666], [-8.037, -2.011, 5.68], [-4.052, -10.014, 5.651], [-4.024, -6.029, 5.73], [-8.019, -6.028, 5.723], [-5.919, -2.058, 6.985], [-10.062, -9.869, 7.016], [-6.03, -10.028, 7.112], [-2.104, -2.027, 7.093], [-6.032, -6.103, 7.214], [-2.009, -6.025, 7.179], [-10.069, -12.0, 8.386], [-6.001, -4.011, 8.568], [-6.031, -12.04, 8.624], [-10.007, -8.014, 8.712], [-1.906, -3.97, 8.653], [-6.014, -8.16, 8.762], [-7.949, -1.896, 9.242], [-8.159, -10.372, 9.616], [-3.933, -10.032, 9.768], [-3.957, -3.722, 10.01], [-7.955, -6.636, 9.978], [-5.426, -1.019, 10.682], [-2.69, -6.523, 11.336], [-2.51, -1.434, 11.384], [-6.527, -4.18, 11.467], [-6.363, -8.656, 11.706], [-10.525, -11.135, 12.09], [-7.722, -1.542, 11.965], [-7.912, -11.203, 12.322], [-7.961, -6.416, 12.487], [-3.824, -8.877, 12.547], [-3.894, -4.056, 12.485], [-9.176, -8.835, 13.472], [-9.213, -3.946, 13.411], [-5.146, -11.274, 13.484], [-5.227, -1.656, 13.572], [-5.174, -6.382, 13.657], [-2.488, -6.395, 14.421], [-2.536, -1.622, 14.447], [-6.53, -4.021, 14.557], [-6.512, -8.852, 14.574], [-10.525, -11.247, 14.591], [-7.869, -1.647, 15.548], [-7.826, -11.27, 15.53], [-3.819, -8.827, 15.564], [-7.865, -6.409, 15.546], [-3.802, -4.005, 15.598], [-5.166, -11.264, 16.509], [-9.155, -8.848, 16.481], [-5.17, -6.426, 16.578], [-9.14, -4.012, 16.546], [-5.166, -1.632, 16.569], [-6.449, -4.018, 17.638], [-2.46, -1.643, 17.607], [-10.508, -11.264, 17.533], [-6.494, -8.84, 17.581], [-2.467, -6.42, 17.519], [-7.764, -1.601, 18.606], [-7.844, -11.275, 18.541], [-3.815, -8.859, 18.563], [-7.837, -6.397, 18.572], [-3.718, -4.062, 18.662], [-5.152, -6.473, 19.606], [-9.019, -3.918, 19.681], [-5.036, -1.668, 19.681], [-5.247, -11.259, 19.564], [-9.113, -8.85, 19.519]]}}], "notes_on_the_results": {"notes": ["in cells 1, 2 and 3 the two interfaces together are rich in the semiconductor's anions, as the search could choose among a face's endings and add atoms; a real contact with fewer to draw on could have another barrier", "at electron barriers under 0.23 eV the Fermi level is inside r²SCAN's own conduction band, whose electrons may hold the barrier up", "in all of its cells the two crystals have mixed, so the interface isn't abrupt: the barrier there is that of the mixed layer found, and not of the contact's own crystal and face, and the interface energy includes the heat of that reaction, as far as this thin cell and short search let it go", "the search could add or remove atoms at the chemical potentials given, as if from a reservoir, and the interface energy includes what that gained; had the two crystals been their only source, with pure elements left over, the same cells would give 0.57 J/m², or less if those elements reacted in turn", "the calculated gap is 0.2 to 0.4 eV narrower than the measured one"]}, "run_times": ["structure search with the learned potential PET-MAD, 5 runs (113 to 166 atoms): 544 to 673 s each on 16 vCPUs (AMD EPYC).", "r²SCAN relaxation in our DFT code, 4 runs (138 to 166 atoms): 244 to 367 s each on 16 vCPUs (AMD EPYC).", "r²SCAN single point in our DFT code (166 atoms): 197 s on 60 vCPUs (AMD EPYC).", "r²SCAN single point in our DFT code (138 atoms): 300 s on 16 vCPUs (Intel Xeon).", "r²SCAN single point in our DFT code, 2 runs (163 to 164 atoms): 113 to 148 s each on 60 vCPUs (AMD EPYC)."]}